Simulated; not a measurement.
{"formula": "HoRuSi", "space_group": "Pnma", "property": "surface energy and work function", "of": {"face": "(1 0 1)", "termination": "Ho, with HoSi at 0.14 Å beneath it as cut"}, "method": {"name": "r²SCAN on a slab", "program": "our DFT code", "known_error": "In our r²SCAN tests, work functions were 0.2 eV too low on average and up to 0.7 (37 faces of 16 crystals), and five elements' mean surface energies within 21% of measurement; compounds' are untested."}, "notes": ["The surface stress is rough: in our test on one face of a metal, it went from 0.8 to 1.9 N/m with the mesh and the thickness.", "The cut breaks 14.1 Ho–Ho (3.41 to 3.58 Å), 14.1 Ho–Ru (2.92 to 3.42 Å), 14.1 Ho–Si (3.00 to 3.03 Å) and 4.7 Ru–Si (2.53 Å) bonds per nm², for the two new faces together.", "The slab is bare and stoichiometric. A learned potential (PET-OMat) chose its cut and starting positions, from which r²SCAN relaxed it. A reconstruction may have been missed, and no other thickness was tried.", "The remaining notes are on the crystal's structure and ground state.", "Ho is calculated as trivalent, with its 4f electrons held in the core, so their moment and levels are left out. Its PAW file is pslibrary's, regenerated with an added f projector that was set by agreement with VASP."], "structure": {"cell": {"a": 6.948, "b": 4.313, "c": 7.024}, "sites": [["Ho", "4c", 0.0151, 0.25, 0.1873], ["Ru", "4c", 0.3472, 0.25, 0.9334], ["Si", "4c", 0.1952, 0.25, 0.6063]], "relaxed_in": "r²SCAN", "starting_structure": "a calculated one from the Materials Project", "slab": {"atoms": 36, "thickness_A": 14.8, "surface_cell": {"a": 4.31, "b": 9.88, "gamma": 90.0}}}, "values": {"surface_energy_J_per_m2": 1.33, "work_function_eV": 3.03, "tensile_surface_stress_averaged_over_directions_N_per_m": 1.9, "outer_atoms_move_out_from_slab_middle_A": {"Ho": -0.07}}, "ground_state": {"method": "r²SCAN", "program": "our DFT code", "energy_above_hull_meV_per_atom": 0, "magnetic_order_without_4f_moments": "none"}, "notes_on_the_results": {"notes": ["The remaining notes are on the crystal's structure and ground state.", "An estimate puts this formula's other structure higher. It rests on a stored DFT result in VASP's r²SCAN, shifted by a fit to the scale of our DFT code's r²SCAN. Only the shift depends on a structure that a learned potential relaxed."]}, "run_times": {"this_property": ["The learned potential PET-OMat, first guess at the structure, which DFT may not use (12 atoms): 12 s on 4 vCPUs (AMD EPYC).", "The learned potential PET-OMat, screening and relaxations of candidate slabs, 3 runs (at most 112 atoms): from 38 s (1 face) to 4.2 min (14 faces) on 16 vCPUs (AMD EPYC), summing to 5.5 min.", "Our DFT code, r²SCAN relaxation in a fixed cell, 3 runs (cell with vacuum): from 33 s (24 atoms, 54 k-points, 7 steps) to 80 s (36 atoms, 36 k-points, 6 steps) on 16 vCPUs, summing to 2.5 min.", "Our DFT code, r²SCAN single point, 2 runs: 1.9 min (12 atoms, 1,092 k-points) and 5.9 min (36 atoms, 78 k-points, cell with vacuum) on 4 vCPUs (Intel Xeon).", "Our DFT code, r²SCAN single point, 4 runs: from 13 s to 24 s (both of those: 12 atoms, 1,040 k-points) on 16 vCPUs, summing to 80 s.", "Together these used 3.0 vCPU-hours.", "These runs were for 3 cuts of its faces together."]}}